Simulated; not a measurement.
{"formula": "K5Te3", "space_group": "I4/m", "property": "Seebeck coefficient against doping and temperature", "of": {"carriers": "electrons"}, "method": {"name": "Boltzmann equation at a constant relaxation time, on HSE06's bands with spin–orbit coupling, as our own script fitted them to its levels and r²SCAN's", "program": "The DFT code and BoltzTraP2 26.3.1", "known_error": "In our tests on 16 doped crystals with gaps under 1 eV in r²SCAN, it missed 66 measured coefficients by 20 μV/K in the median, and nine in ten by under 70. Our checks add no k-points between the lines that a note describes, so a value can occasionally be off by several times what they show, above all where many bands cross near an edge, as in a supercell."}, "notes": ["Each mass is that of one parabolic band with as many electrons and the same conductivity or Seebeck coefficient. Those are of the electrons alone, and count the undoped crystal's own among them.", "While one sign of carrier conducts, the coefficient depends on how the relaxation time changes with energy, and not on its length. The second set of values has scattering in proportion to the density of states, which in doped crystals missed measurements by more, nearly always falling short, and sometimes had the wrong sign.", "The highest power factor is sought among the dopings of 10¹⁷ to 10²¹ per cm³ that give the coefficient the carriers' own sign, and leave the Fermi level within 0.5 eV of the gap.", "Doping only moves the Fermi level in the static crystal's bands, which is crude at 10²¹ per cm³. Phonon drag and polarons are left out, and whether the crystal can be so doped or so heated isn't calculated."], "caution": "Some of these results are doubtful; see the notes after them.", "structure": {"cell": {"a": 13.618, "c": 6.384}, "sites": [["K", "4d", 0, 0.5, 0.25], ["K", "8h", 0.088, 0.2191, 0], ["K", "8h", 0.2749, 0.4094, 0], ["Te", "4e", 0, 0, 0.2797], ["Te", "8h", 0.1558, 0.6561, 0]], "relaxed_in": "r²SCAN+rVV10", "starting_structure": "a measured one from the Crystallography Open Database"}, "values": {"net_doping_per_cm3": [1e+18, 1e+19, 1e+20, 1e+21], "seebeck_coefficient_microvolt_per_K": {"300 K": [-551, -352, -143, null], "600 K": [-567, -381, -175, null], "900 K": [-425, -375, -193, null]}, "seebeck_coefficient_with_scattering_by_density_of_states_microvolt_per_K": {"300 K": [-592, -392, -180, null], "600 K": [-608, -419, -212, null], "900 K": [-477, -415, -228, null]}, "seebeck_coefficient_by_axis_microvolt_per_K": {"a": {"300 K": [null, null, null, null], "600 K": [null, null, null, null], "900 K": [null, null, null, null]}, "c": {"300 K": [-551, -352, -143, null], "600 K": [-568, -381, -175, null], "900 K": [-431, -376, -193, null]}}, "conductivity_over_relaxation_time_1e18_per_ohm_m_s": {"300 K": [0.13, 1.3, 12, null], "600 K": [0.14, 1.2, 12, null], "900 K": [0.74, 1.5, 12, null]}, "conductivity_over_relaxation_time_by_axis_1e18_per_ohm_m_s": {"a": {"300 K": [null, null, null, null], "600 K": [null, null, null, null], "900 K": [null, null, null, null]}, "c": {"300 K": [0.38, 3.8, 37, null], "600 K": [0.41, 3.7, 36, null], "900 K": [2.2, 4.5, 36, null]}}, "undoped_seebeck_coefficient_microvolt_per_K": {"600 K": -634, "900 K": -429}, "undoped_seebeck_coefficient_with_scattering_by_density_of_states_microvolt_per_K": {"600 K": -704, "900 K": -484}, "undoped_seebeck_coefficient_by_axis_microvolt_per_K": {"a": {"600 K": null, "900 K": null}, "c": {"600 K": -647, "900 K": -437}}, "undoped_conductivity_over_relaxation_time_1e18_per_ohm_m_s": {"600 K": 0.045, "900 K": 0.68}, "undoped_conductivity_over_relaxation_time_by_axis_1e18_per_ohm_m_s": {"a": {"600 K": null, "900 K": null}, "c": {"600 K": 0.13, "900 K": 2.0}}, "undoped_carriers_of_each_sign_per_cm3": {"600 K": 3.6e+17, "900 K": 5.5e+18}, "fermi_level_above_the_conduction_band_bottom_eV": {"300 K": [-0.13, -0.06, 0.01, null], "600 K": [-0.27, -0.15, -0.01, null], "900 K": [-0.28, -0.23, -0.04, null]}, "conductivity_mass_in_electron_masses": {"300 K": [0.22, 0.22, 0.23, null], "600 K": [0.23, 0.23, 0.23, null], "900 K": [0.24, 0.24, 0.24, null]}, "seebeck_mass_in_electron_masses": {"300 K": [1.6, 1.5, 1.2, null], "600 K": [0.98, 0.96, 0.83, null], "900 K": [0.74, 0.73, 0.65, null]}, "highest_power_factor_over_relaxation_time_1e10_W_per_m_K2_s": {"300 K": 28, "600 K": 37, "900 K": 44}, "doping_at_that_power_factor_per_cm3": {"300 K": 6e+19, "600 K": 9e+19, "900 K": 1e+20}, "seebeck_coefficient_at_that_power_factor_microvolt_per_K": {"300 K": -187, "600 K": -190, "900 K": -190}, "gap_of_these_bands_eV": 0.74}, "ground_state": {"method": "r²SCAN+rVV10", "program": "dft", "energy_above_hull_meV_per_atom": 0, "magnetic_order": "none"}, "notes_on_the_results": {"notes": ["The bands are r²SCAN's, corrected by a fit to HSE06's own levels at 36 k-points. Near the edges the fit misses a point that is left out of it by about 4 meV, on average.", "The bands have a gap of 0.74 eV.", "Within 0.3 eV of their bottom, the conduction bands have minima at the zone-boundary point k = (0.5, 0, 0.5) (one valley). Here k is in the reciprocal axes of the conventional cell. Valleys with a barrier of under 15 meV between them count as one. Where two bands cross, the interpolation can make the crossing look like a valley.", "The sums count the calculated bands' states within 1.2 eV of the band edges, with BoltzTraP2's limit on the Fermi function's argument (fd._FD_XMAX) set to 60. For the second set, our script finds the mean squared velocity at each energy in bins of 0.005 meV, on up to eight randomly shifted k-meshes.", "BoltzTraP2 interpolated the bands from 706 k-points that symmetry leaves distinct, and misses further points near the edges by about 1 meV. The crystal's lattice planes lie up to 9.6 Å apart, so each k-point near a band edge was put on a line of 12 across the zone, at right angles to those planes. As a check, the sums were repeated with lines of half as many, with other random shifts. That changes the given tables of Seebeck coefficients and conductivities by 5% or less, with a coefficient's size taken as at least 86 μV/K and at most 500. The values along an axis are null wherever it conducts under 2% as well as the best, since the fit's errors of a few meV can exceed the bands' own dispersion along it.", "The undoped crystal's own electrons and holes change the coefficient by 10 μV/K or more up to 10¹⁸ per cm³ at 600 K and up to 10¹⁹ at 900 K, and the second set's often at heavier doping and lower temperature too. Those values hang on the gap, and on giving electrons and holes the same relaxation time.", "The undoped values hang on the gap, and the coefficient above all on the assumption that electrons and holes have the same relaxation time. At 300 K so few carriers cross the gap that they aren't given.", "A Seebeck coefficient is also null where the Fermi level would lie over 0.5 eV beyond the gap, which wasn't calculated.", "The values without an axis are for grains of all orientations side by side. It can conduct under 5% as well in the plane of a and b as it does at best, so the coefficient there is of little use, and a few carriers of the other sign can set it.", "The remaining notes are on the crystal's structure and ground state.", "In r²SCAN+rVV10, a gap as narrow as this crystal's is often half the real one, or less."]}, "run_times": {"this_property": ["r²SCAN single point, 2 runs (16 atoms): 13 s (24 k-points) and 18 s (81 k-points) on 4 vCPUs (Intel Xeon).", "r²SCAN single point with band energies, 2 runs (16 atoms, 45 k-points): 19 s (bands at 10 k-points) and 20 s (bands at 36 k-points) on 4 vCPUs.", "r²SCAN+SOC single point with band energies, 13 runs (16 atoms, 45 k-points): from 15 s (bands at 6 k-points) to 4.0 min (bands at 70 k-points) on 16 vCPUs, summing to 20 min.", "Gaussian-process model of a hybrid's correction to the bands, 3 runs: 5 s each on 4 vCPUs (Intel Xeon), summing to 15 s.", "HSE06+SOC single point with band energies, 5 runs (16 atoms, 3×3×3 k-mesh, bands at 6 k-points, light settings): 3.9 to 7.4 min each on 16 vCPUs, summing to 27 min.", "BoltzTraP2, band interpolation and Boltzmann transport, 2 runs (16 atoms, 13 bands): 20 s (706 irreducible k-points) and 24 s (582 irreducible k-points) on 4 vCPUs (AMD EPYC).", "BoltzTraP2, band interpolation and search for valleys (16 atoms, 13 bands, 431 irreducible k-points): 9 s on 4 vCPUs (AMD EPYC).", "Together these used 13 vCPU-hours."]}}